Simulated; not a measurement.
{"formula": "C16H15NO3S2", "space_group": "P-1", "property": "point defect", "of": {"defect": "O vacancy", "site": ["O", "2i", 0.313, 0.5892, 0.2827]}, "method": {"name": "DD-RSH-CAM supercell at one k-point, with the atoms held where r²SCAN+rVV10 left them after a search in PBEsol, and corrected for its size", "program": "VASP 6.6.1, with our DFT code for the band gap and the permittivities, and pydefect 0.10.1 for the correction", "known_error": "Seven anion vacancies' levels were 0.2 eV from measured ones on average."}, "notes": ["The remaining notes are on the crystal's structure and ground state.", "In a crystal of molecules, the gap in r²SCAN+rVV10 was typically 35 to 45% narrower than by G₀W₀ in our tests."], "caution": "Some of these results are doubtful; see the notes after them.", "structure": {"cell": {"a": 8.601, "b": 9.143, "c": 11.012, "alpha": 105.73, "beta": 92.1, "gamma": 111.53}, "sites": [["C", "2i", 0.0003, 0.1429, 0.1367], ["C", "2i", 0.077, 0.3285, 0.5622], ["C", "2i", 0.0824, 0.3418, 0.6922], ["C", "2i", 0.0838, 0.7071, 0.5193], ["C", "2i", 0.154, 0.9687, 0.852], ["C", "2i", 0.1641, 0.1563, 0.1818], ["C", "2i", 0.2247, 0.3454, 0.5083], ["C", "2i", 0.2303, 0.3688, 0.766], ["C", "2i", 0.2428, 0.8203, 0.9587], ["C", "2i", 0.292, 0.9473, 0.9064], ["C", "2i", 0.3254, 0.2574, 0.1756], ["C", "2i", 0.3409, 0.0897, 0.2846], ["C", "2i", 0.3729, 0.37, 0.5802], ["C", "2i", 0.3746, 0.3807, 0.7087], ["C", "2i", 0.3797, -0.0052, 0.3613], ["C", "2i", 0.439, 0.2148, 0.2423], ["H", "2i", 0.0302, 0.6673, 0.2639], ["H", "2i", 0.0587, 0.6507, 0.5959], ["H", "2i", 0.1484, 0.8405, 0.5656], ["H", "2i", 0.165, 0.0624, 0.8064], ["H", "2i", 0.1698, 0.665, 0.4632], ["H", "2i", 0.2237, 0.3407, 0.4088], ["H", "2i", 0.2329, 0.3802, 0.8669], ["H", "2i", 0.3196, 0.7756, 0.0062], ["H", "2i", 0.323, 0.8621, 0.3128], ["H", "2i", 0.3328, 0.0176, 0.4528], ["H", "2i", 0.4288, 0.361, 0.0362], ["H", "2i", 0.4227, 0.0219, 0.9059], ["H", "2i", 0.4247, 0.7314, 0.7442], ["H", "2i", 0.4867, 0.3813, 0.5378], ["H", "2i", 0.4837, 0.967, 0.6197], ["O", "2i", 0.1734, 0.0529, 0.2481], ["O", "2i", 0.313, 0.5892, 0.2827], ["O", "2i", 0.4665, 0.6643, 0.1068], ["N", "2i", 0.3635, 0.3777, 0.1113], ["S", "2i", 0.0274, 0.7259, 0.9417], ["S", "2i", 0.433, 0.5728, 0.1983]], "relaxed_in": "r²SCAN+rVV10", "starting_structure": "a measured one from the Crystallography Open Database"}, "values": {"host_band_gap_eV": 4.84, "stable_charges": [0, -1, -2], "transition_levels": [{"charges": "0/-1", "above_valence_band_eV": 4.19, "below_conduction_band_eV": 0.65}, {"charges": "-1/-2", "above_valence_band_eV": 4.39, "below_conduction_band_eV": 0.45}]}, "ground_state": {"method": "r²SCAN+rVV10", "program": "our DFT code", "energy_above_hull_meV_per_atom": 228, "magnetic_order": "none"}, "notes_on_the_results": {"notes": ["Charges from +2 to −2 were calculated, in a supercell of 74 atoms whose images lie 8.6 Å apart. There, at one mean-value k-point, away from Γ, VASP relaxed ten defect structures with PBEsol, and then, with r²SCAN+rVV10, the best at each charge that the defect held. A relaxation stops, often at its first step in the second functional, once it is predicted to gain under 4 meV more in the first or 8 meV in the second, and that gain is counted. One that runs out of steps may have up to 50 meV left. The size correction (after Kumagai and Oba) uses a static permittivity of 2.7 to 3.9 by axis. Of three sites it is on the one that is lowest at a charge of 0, by 0.26 and 2.46 eV in PBEsol. Its other charges were started only there, and on another site its levels may differ.", "VASP then ran DD-RSH-CAM on three of the defect's structures and on the perfect cell, with the atoms held. Those are the states that were stable in r²SCAN or might become so, and the hybrid hasn't tested any other charge. The valence-band top is the perfect cell's highest level, moved by r²SCAN's step from its k-point to the true top, and the gap of 4.8 eV is DD-RSH-CAM's by our DFT code. DD-RSH-CAM's share of exact exchange falls from 100% at short range to 35% at long range, which is the inverse of the crystal's electronic permittivity, and is half way between at 0.4 Å.", "As the Fermi level rises through the gap, the defect's charge goes from 0 to −1, then −2. (0/−1) lies 4.19 eV above the valence-band top and 0.65 eV below the conduction-band bottom. (−1/−2) lies 4.39 eV above the valence-band top and 0.45 eV below the conduction-band bottom. No positive state was found to be stable in the gap.", "Counting from the valence-band top, the study from r²SCAN+rVV10's energies, in HSE06's gap of 3.3 eV, has (0/−1) at 2.87 eV. That puts (0/−1) 0.47 eV below HSE06's conduction-band bottom.", "At a charge of 0, its nearest S (at first 1.44 Å away) moves about 0.05 Å inwards. At a charge of −1, with one unpaired electron and 41% of the atoms' spin on one N and one C, its nearest S (at first 1.44 Å away) moves by under 0.05 Å on average. At a charge of −2, its nearest S (at first 1.44 Å away) moves about 0.15 Å outwards.", "At a charge of 0, DD-RSH-CAM leaves a force of 2.3 eV/Å, net of any in the perfect cell, on an atom, so that state might gain up to some tenths of an eV by relaxing.", "The charge −1 is stable by only 0.10 eV, which is within this method's error, so it may not be stable at all. In the study in r²SCAN, the last electron at a charge of −2 is bound hardly more deeply, if at all, than one that traps itself in the perfect crystal, which gains perhaps 0.28 eV with its self-interaction avoided. So it may belong or pass to the host, and that charge may not be stable. In our tests on nine oxides of Zn, Cd or main-group metals, DD-RSH-CAM's gap was always wider than the measured one, by 0.7 eV on average. So this gap may be too wide, and levels may lie nearer one edge or both than is given.", "The remaining notes are on the crystal's structure and ground state.", "Its volume ends 7% smaller than in the measured structure from which it began. The calculation leaves out thermal and zero-point expansion."]}, "run_times": {"this_property": ["Our DFT code, r²SCAN DFPT permittivity and Born charges with their ground state (74 atoms, 24 k-points, further k-points of its own for the field's response): 1.7 min on 16 vCPUs (Intel Xeon).", "Our DFT code, RPA@r²SCAN dielectric matrix at one q-point with its ground state (74 atoms, 1 k-point, 3,197 empty bands, 100 eV screening cutoff): 5.0 min on 16 vCPUs (Intel Xeon).", "Our DFT code, DD-RSH-CAM single point (74 atoms, 12 k-points): 4.1 min on 32 vCPUs (Intel Xeon).", "Our DFT code, DD-RSH-CAM's screened stand-in single point with band energies (74 atoms, 12 k-points, bands at 3 k-points): 6.8 min on 32 vCPUs (Intel Xeon).", "Our DFT code, r²SCAN single point, 2 runs (74 atoms): 18 s (18 k-points) and 26 s (60 k-points) on 16 vCPUs.", "Our DFT code, r²SCAN single point with band energies, 4 runs (74 atoms): from 20 s (18 k-points, bands at 15 k-points) to 56 s (18 k-points, bands at 70 k-points) on 16 vCPUs (Intel Xeon), summing to 2.3 min.", "Our DFT code, HSE06 single point with band energies (74 atoms, 12 k-points, bands at 3 k-points): 5.6 min on 32 vCPUs (Intel Xeon).", "Our DFT code, r²SCAN DFPT Γ-point phonons, permittivity and Born charges with their ground state (74 atoms, 24 k-points, further k-points of its own for the field's response): 7.0 min on 16 vCPUs (Intel Xeon).", "pydefect, finite-size charge corrections, 11 runs: 1 to 3 s each on 4 vCPUs (AMD EPYC), summing to 25 s.", "Its runs, timed or not, include those on the perfect crystal, and the semilocal search for the defect's structures."]}}